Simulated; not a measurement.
{"formula": "Zr4Ir3Pd", "space_group": "Pm", "property": "Mössbauer parameters", "of": {"nucleus": "193Ir"}, "method": {"name": "r²SCAN", "program": "dft", "known_error": "These runs use's own PAW data, which differ from the ground state's."}, "notes": ["Spin–orbit coupling is left out, which can move the gradients at and beside Ir. In our tests it moved some heavy elements' by next to nothing, and Bi's in Bi₂Se₃ by over half.", "Where the asymmetry is near 1, the signs and Vzz's axis say little."], "values": {"sites": {"Ir1": {"isomer_shift_mm_per_s": 1.91, "quadrupole_splitting_mm_per_s": 2.32, "Vzz_1e21_V_per_m2": 14.9, "asymmetry": 0.19, "Vzz_axis": "at 83° to its shortest bond (to Zr)"}, "Ir2": {"isomer_shift_mm_per_s": 1.92, "quadrupole_splitting_mm_per_s": 2.0, "Vzz_1e21_V_per_m2": 11.5, "asymmetry": 0.89, "Vzz_axis": "at 77° to its shortest bond (to Zr)"}, "Ir3": {"isomer_shift_mm_per_s": 2.1, "quadrupole_splitting_mm_per_s": 3.26, "Vzz_1e21_V_per_m2": 21.1, "asymmetry": 0.15, "Vzz_axis": "at 89° to its shortest bond (to Zr)"}}, "mean_isomer_shift_mm_per_s": 1.98}, "structure": {"cell": {"a": 5.405, "b": 4.419, "c": 6.205, "beta": 90.14}, "sites": [["Zr", "1a", 0, 0, 0], ["Zr", "1a", 0.2239, 0, 0.4822], ["Zr", "1b", 0.5059, 0.5, 0.8442], ["Zr", "1b", 0.7177, 0.5, 0.3403], ["Ir", "1a", 0.5322, 0, 0.1153], ["Ir", "1a", 0.6961, 0, 0.6251], ["Ir", "1b", 0.1936, 0.5, 0.2114], ["Pd", "1b", 0.0242, 0.5, 0.7118]], "relaxed_in": "r²SCAN", "starting_structure": "a guess, made by putting other elements into another crystal's structure, and relaxing or resizing it with learned potentials"}, "ground_state": {"method": "r²SCAN", "program": "dft", "energy_above_hull_meV_per_atom": 4, "magnetic_order": "none"}, "notes_on_the_results": {"notes": ["The parameters are for atoms at rest. Velocities are for the γ ray of 73 keV. The splitting has the sign of eQVzz, for the ground level's tabulated quadrupole moment Q of +751 mb (Stone, IAEA, INDC(NDS)-0833, 2021). A site's number counts its element's sites in the structure's order.", "By Löwdin's projections in the DFT code, Ir1's d orbitals hold 8.03 electrons, and dxy + dx²−y² − (dxz + dyz)/2 − dz² is −0.04, with z along the axis of Vzz; Ir2's d orbitals hold 8.08 electrons, and dxy + dx²−y² − (dxz + dyz)/2 − dz² is +0.01, with z along the axis of Vzz; Ir3's d orbitals hold 8.05 electrons, and dxy + dx²−y² − (dxz + dyz)/2 − dz² is −0.04, with z along the axis of Vzz. These counts move charge from anions to cations, so they compare only between sites with like neighbours, and to about 0.03 electron. A positive imbalance makes Vzz more positive, but uneven p orbitals, which aren't counted, often outweigh it.", "The isomer shift is against Ir metal, from the density at the nucleus by a straight line that is fitted to the measured shifts of 7 sites. So few sites make the known error itself unsure, and five of them are complex ions, which we calculated in salts of our own choice."]}, "run_times": {"this_property": ["r²SCAN single point with electric field gradients (8 atoms, 2,574 k-points): 47 s on 16 vCPUs (Intel Xeon).", "r²SCAN single point with electric field gradients on a coarser k-mesh as a check (8 atoms, 1,200 k-points): 3.1 min on 4 vCPUs (Intel Xeon).", "r²SCAN single point (8 atoms, 576 k-points): 24 s on 16 vCPUs (AMD EPYC).", "Together these used 31 vCPU-minutes."]}}